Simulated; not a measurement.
{"formula": "Mg14CdZnO16", "space_group": "P4/mmm", "property": "effective masses", "method": {"name": "r²SCAN without spin–orbit coupling or phonons, as the bare bands' conductivity masses, averaged over each edge's carriers at 300 K", "program": "The DFT code and BoltzTraP2 26.3.1", "known_error": "In our tests against HSE06 with spin–orbit coupling, r²SCAN's mean masses were 8% off for the electrons of 12 semiconductors and 13% off for the holes of nine, which were mostly too light."}, "notes": ["A carrier's mass is the harmonic mean over directions.", "The distance to the next band is the least at one k-point, among the states within 0.1 eV of the edge.", "The calculated cell is nearly 16 copies of a smaller one. That folds the bands, so the next band can be the same one, brought from another wavevector.", "The remaining notes are on the crystal's structure and ground state.", "The gap in r²SCAN is typically 20 to 30% too narrow, by our tests."], "values": {"electron_mass_mₑ": 0.36, "electron_density_of_states_mass_mₑ": 0.35, "effective_density_of_conduction_states_at_300_K_per_cm3": 5.3e+18, "distance_to_the_next_conduction_band_eV": 2.02, "hole_mass_mₑ": 1.4, "hole_masses_by_direction_mₑ": {"in the ab plane": 6.5, "along c": 0.57}, "hole_density_of_states_mass_mₑ": 2.2, "effective_density_of_valence_states_at_300_K_per_cm3": 8.5e+19, "distance_to_the_next_valence_band_eV": 0.41}, "structure": {"cell": {"a": 8.503, "c": 4.259}, "sites": [["Mg", "2e", 0, 0.5, 0.5], ["Mg", "4k", 0.2526, 0.2526, 0.5], ["Mg", "4l", 0.2554, 0, 0], ["Mg", "4n", 0.2507, 0.5, 0], ["Cd", "1b", 0, 0, 0.5], ["Zn", "1d", 0.5, 0.5, 0.5], ["O", "1a", 0, 0, 0], ["O", "1c", 0.5, 0.5, 0], ["O", "2f", 0, 0.5, 0], ["O", "4j", 0.2499, 0.2499, 0], ["O", "4m", 0.265, 0, 0.5], ["O", "4o", 0.2495, 0.5, 0.5]], "relaxed_in": "r²SCAN", "starting_structure": "a calculated one from the Materials Project"}, "ground_state": {"method": "r²SCAN", "program": "dft", "energy_above_hull_meV_per_atom": 37, "magnetic_order": "none"}, "run_times": {"this_property": ["r²SCAN single point with band energies, 6 runs (32 atoms, 32 k-points): from 8 s (bands at 27 k-points) to 31 s (bands at 320 k-points) on 16 vCPUs (AMD EPYC), summing to 1.7 min.", "BoltzTraP2, band interpolation and Boltzmann transport (32 atoms, 3 bands, 283 irreducible k-points): 7 s on 4 vCPUs (AMD EPYC).", "Together these used 28 vCPU-minutes."]}}